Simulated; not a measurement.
{"step": "SiH2Cl2* → SiH2Cl* + Cl*", "covered_by": "CH3O*, 12 in the cell, or 7.9 a nm²", "face": "TaSi₂(10-12)", "about": "Part of a network of reactions for the thermal atomic layer deposition of TaSi2 on itself. The slab was cut from the crystal at rev-vdW-DF2's lattice (a = 4.800, c = 6.586 Å), and is 7.6 Å thick, with its lowest 52% of atoms held and Si outermost. In rev-vdW-DF2 it had the lowest surface energy of 24 endings of 6 low-index faces that aren't polar, each in its smallest cell, at chemical potentials midway between those of the film's equilibria with its two neighbouring solids. In rev-vdW-DF2's tests of this slab with Cl, CO and an adatom, a finer k-mesh than the energies' moved an energy of adsorption by up to 0.009 eV (0.6%), a wider cell (where the site was the same) by 0.01 eV (0.7%), and more held layers by 0.06 eV (3.8%), where the percentages are of those energies' mean size.", "method": "Plane-wave PAW DFT in our DFT code. rev-vdW-DF2 made the structures and vibrations, from starts that learned potentials proposed, and r²SCAN+rVV10, optB88-vdW and RPBE are single points on those structures. optB88-vdW is close kin to rev-vdW-DF2, so their agreement shows little. RPBE has no dispersion, so it binds large fragments too weakly, to the slab and to each other. A star marks what is adsorbed. Energies are electronic, with no zero-point energy unless they say so. PET-MAD ran with D3 dispersion. The slab is Ta27Si60, with its lowest 45 atoms held, in a cell of 1.53 nm² by 25 Å, with a dipole correction. Its k-mesh is 2×2 shifted for structures and 3×3 shifted for energies, which are extrapolated from a Gaussian smearing of 0.2 eV. Each energy had a search for lower electronic states. rev-vdW-DF2's also tested for a magnet, and the other methods have spin only where it found one. In a bond or a structure the slab's atoms are marked (s) and the layer's (l), and z is from the slab's highest atom under the layer alone. Atoms count as bonded within 1.22 times the sum of their covalent radii plus 0.1 Å, and hollows of different stacking aren't told apart. Wavenumbers are with the slab held still, so by the reduced mass the stretch of a bond to one of its atoms is too low, by up to about half where that atom is much the lighter. The layer is held still too, so the stretch of a heavy atom's bond to one of its light atoms can be several times too low. The layer's copies are spectators, and whatever the equation names is added to them. Every structure has that same count, which stay whole on the slab but are arranged anew, and its energy is taken against the layer alone, as its own search arranged it, which needn't be the lowest way. What is added can squeeze the spectators into the rest of a small cell, which can cost more than on a wide face at this coverage. Only a metal atom that is added, bare or in a complex, may bond to spectators, and not if one of its ligands is their like. Any other bond to one counts as another species, and so as another step. Whether such a layer would form, or last at a process's temperature, isn't tested here. Each reactant and product is at its lowest found, in a cell of its own with the whole layer. But SiH2Cl2* was sought by landing the free molecule, so a lower form may lie behind a barrier. A path may pass through such a form, and the values still count from the given one.", "the_layer_alone_in_rev-vdW-DF2": {"copies_by_their_bonds": {"O to 1 Si and 1 Ta": 7, "O to 1 Si": 5}, "it_rebuilds_the_face": "It moves atoms of the slab by up to about 1.5 Å."}, "search": "The learned potential PET-MAD began 18 scans and 40 guesses with the bonds half made, tried tops in 80 further arrangements of the spectators, and refined the lowest. DFT tried 3 of its lowest paths, and a lower one may exist. Moves between sites, of the spectators too, are taken to be faster than the step.", "known_errors": ["Against 15 barriers of small molecules on Ru, Rh, Ir and NiAl, derived from measurements (three are those of functionals that match molecular beams, one of them RPBE), the mean absolute error was 0.41 eV (46% of the mean size) in rev-vdW-DF2, 0.50 (55%) in r²SCAN+rVV10, 0.35 (39%) in optB88-vdW and 0.16 (18%) in RPBE. On average rev-vdW-DF2 put the 7 from the gas 0.56 eV (77%) too low, the 5 splittings on the surface 0.29 eV (31%) too low and the 3 recombinations 0.28 eV (22%) too high. In rev-vdW-DF2, 29 differences between them of over 0.2 eV (0.87 on average) were 58% off, and 86% had the right sign. So rev-vdW-DF2 missed our pass mark (0.2 eV and 25%, with differences under 50% off and 85% right in sign). RPBE met it. Trends between faces are barely tested. No measured case had a halogen, a precursor or a large ligand, or was on Mo or a silicide.", "That check is of clean faces. Among spectators only two values were checked, water's binding among O on Ru and CO's barrier to burning among O on Rh (with 0.44 of a layer, against the measured 0.5), and the mean absolute error was 0.18 eV (20% of the mean size) in rev-vdW-DF2, 0.33 (37%) in r²SCAN+rVV10, 0.18 (21%) in optB88-vdW and 0.27 (30%) in RPBE. These are too few for a pass.", "A lower arrangement may exist. A fragment that is no step's reactant has seldom had such a start.", "Of 161 random states and tops on covered faces, a search twice as long from another seed found one lower by over 0.1 eV for 29 (18%), by 1.12 eV at most, and only a higher one for 25. It found one for 1 of the 2 that had none.", "In 14 random cases with no spin in the narrower cells, VASP's r²SCAN+rVV10 gave the saddles' heights over their two ends within 0.008 eV of this program's on average (1.0% of their mean size), and 0.04 eV at worst."], "outcome": "The top is a saddle that was converged on DFT's forces, with a negative curvature along its mode. DFT relaxations from its two sides gave the structures before and after it. Those could stop at 0.05 eV/Å, so either may be a shelf and no true minimum.", "top_above_the_free_molecule_eV": {"covered": {"r²SCAN+rVV10": 0.01, "optB88-vdW": -0.03, "RPBE": 1.8, "signs": "too near zero to tell"}, "clean": {"rev-vdW-DF2": -0.63, "r²SCAN+rVV10": -0.68, "optB88-vdW": -0.44, "RPBE": 0.28}}, "top_above_the_products_eV": {"covered": {"rev-vdW-DF2": 0.47, "r²SCAN+rVV10": 0.62, "optB88-vdW": 0.48, "RPBE": 0.4, "range": "0.22 eV, 45% of their mean size (0.15 eV without RPBE)"}, "clean": {"rev-vdW-DF2": 0.89, "r²SCAN+rVV10": 0.98, "optB88-vdW": 0.86, "RPBE": 0.75}}, "rise_of_the_top_from_the_clean_face_eV": {"r²SCAN+rVV10": 0.69, "optB88-vdW": 0.41, "RPBE": 1.52, "signs": "agree"}, "rates": {"about": "By transition-state theory, at kT/h over the highest in free energy of the top and the two sides, with no tunnelling, diffusion or count of equivalent paths. Where two fragments meet, a constant is per site, and is to be multiplied by both coverages. The adsorbate's atoms vibrate harmonically on a rigid slab, with imaginary modes and those under 50 cm⁻¹ raised to that, which understates the entropy of what is loosely bound. They leave out the layer's own vibrations and the entropy of its arrangements. The reactants apart have no energy here, so no rise to them is counted.", "°C": [200, 300, 400], "backward": {"rev-vdW-DF2_zero_point_change_to_the_top_eV": -0.04, "rev-vdW-DF2_prefactor_over_the_top_at_300_°C_per_s": "2.7e+12", "log10_rate_constant_per_s": {"rev-vdW-DF2": [7.8, 8.7, 9.3], "r²SCAN+rVV10": [6.3, 7.4, 8.1], "optB88-vdW": [7.7, 8.6, 9.2], "RPBE": [8.6, 9.3, 9.8], "range": [2.3, 1.9, 1.7], "range_without_RPBE": [1.5, 1.3, 1.2]}}}, "in_rev-vdW-DF2": {"apart": {"Cl*": "Cl to 1 Si", "SiH2Cl*": "Si to 1 Si and 1 Ta; H to 1 Ta"}, "along_the_path": {"before": {"eV_against_the_top_on_the_structures_mesh": -0.13, "parting_Cl1–Si2_Å": 2.46, "bonded": "Cl to 1 Si and 1 Ta; Si to 1 Si and 1 Ta; H to 1 Ta"}, "top": {"eV_against_the_top_on_the_structures_mesh": 0.0, "parting_Cl1–Si2_Å": 3.01, "bonded": "Cl to 1 Si and 1 Ta; Si to 1 Si and 1 Ta; H to 1 Ta"}, "after": {"eV_against_the_top_on_the_structures_mesh": -0.01, "parting_Cl1–Si2_Å": 3.11, "bonded": "Cl to 1 Si and 1 Ta; Si to 1 Si and 1 Ta; H to 1 Ta"}}, "at_the_top": {"bonds_to_the_slab_Å": {"Cl1–Si(s)": [2.31], "Cl1–Ta(s)": [2.54], "Si2–Si(s)": [2.43], "Si2–Ta(s)": [2.61], "H3–Ta(s)": [1.93]}, "own_bonds_Å": {"Si2–H3": 1.66, "Si2–H4": 1.49, "Si2–Cl5": 2.17}, "bader_charge_e": -1.14, "bader_charges_e": {"Si2": 1.49, "H3": -0.55, "H4": -0.62, "Cl5": -0.75}, "work_function_eV": {"the_layer_alone": 3.06, "with_it": 3.35}, "wavenumbers_cm-1": "75 113 131 177 201 221 232 266 418 420 544 823 1213 1388 2167", "to_the_nearest_spectators_Å": ["H4–H(l) 1.69", "H3–H(l) 2.26", "H4–H(l) 2.39"], "structure_Å": "Cl1 0.00 0.00 0.46; Si2 -1.02 2.83 0.42; H3 -0.67 4.20 -0.46; H4 -2.19 3.42 1.13; Cl5 0.17 2.79 2.23; Ta(s) 1.40 0.13 -1.66; Si(s) -2.07 -0.96 0.11; Ta(s) -0.11 3.18 -2.00; Si(s) -2.48 1.91 -1.29; H(l) -3.03 4.88 0.98; H(l) -0.25 5.91 0.96; H(l) -4.24 3.77 2.31"}}, "notes": ["In rev-vdW-DF2 the reactant's state has a rearranged layer and slab, which by themselves lie 0.56 eV below those against which the top is taken. The path wasn't joined to it, so no energy or rate is taken from that state."], "doubts": ["Some of these results are doubtful; see the notes after them."], "notes_on_the_results": {"doubts": ["Cl*, with the layer, moves an atom of the slab by about 1.62 Å, so it doesn't simply lie on the face as that was cut.", "In rev-vdW-DF2 1 of 2 starts of Cl* didn't stay as they were. The lowest of those moved an atom of the surface by 2.2 Å, 0.59 eV below the given state, which may be short-lived.", "SiH2Cl*, with the layer, moves an atom of the slab by about 1.39 Å, so it doesn't simply lie on the face as that was cut.", "On a rigid slab the saddle has no imaginary mode, so its lowest one is left out of the rates.", "The top, with the layer, moves an atom of the slab by about 1.62 Å, so it doesn't simply lie on the face as that was cut."]}, "run_times": ["a search for a fragment's layers with the learned potential PET-MAD (197 atoms): 11,168 s on 16 vCPUs (AMD EPYC).", "anneals by molecular dynamics, and relaxations with a learned potential, and not DFT (147 atoms): 72 s on one shared H100.", "relaxations with a learned potential, and not DFT (147 atoms): 4 s on one shared H100.", "rev-vdW-DF2 relaxation of a slab in our DFT code, 5 runs (147 atoms): 308 to 552 s each on 16 vCPUs (AMD EPYC).", "rev-vdW-DF2 single point on a slab in our DFT code, with a search for lower electronic states, 5 runs (147 to 152 atoms): 45 to 794 s each on 16 vCPUs (AMD EPYC, Intel Xeon).", "a search for a fragment's poses with the learned potential PET-MAD (92 atoms): 640 s on 16 vCPUs (AMD EPYC).", "a search for a step's saddles with the learned potential PET-MAD, 2 runs (92 to 152 atoms): 1,084 to 3,222 s each on 16 vCPUs (AMD EPYC, Intel Xeon).", "a search for a fragment's poses among spectators with the learned potential PET-MAD (152 atoms): 2,730 s on 16 vCPUs (AMD EPYC).", "rev-vdW-DF2 search for a saddle and its ends in our DFT code, with the learned potential PET-MAD choosing the steps (152 atoms): 4,092 s on 16 vCPUs (Intel Xeon).", "r²SCAN+rVV10 single point on a slab in our DFT code, with a search for lower electronic states, 3 runs (147 to 152 atoms): 237 to 395 s each on 16 vCPUs (AMD EPYC, Intel Xeon).", "optB88-vdW single point on a slab in our DFT code, with a search for lower electronic states, 3 runs (147 to 152 atoms): 104 to 235 s each on 16 vCPUs (AMD EPYC, Intel Xeon).", "RPBE single point on a slab in our DFT code, with a search for lower electronic states, 3 runs (147 to 152 atoms): 90 to 107 s each on 16 vCPUs (AMD EPYC, Intel Xeon).", "rev-vdW-DF2 force constants of an adsorbate by finite differences in our DFT code (152 atoms): 1,078 s on 16 vCPUs (Intel Xeon)."]}